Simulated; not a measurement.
{"formula": "Ba2Ca2Bi2S", "space_group": "I4/mmm", "property": "refractive index and optical absorption", "method": {"name": "r²SCAN with spin–orbit coupling, by independent particles, with the shift that would give HSE06's gap without the coupling, and without excitons, local fields or phonons", "program": "dft", "known_error": "In our tests it missed 15 measured gaps of compounds of Tl, Pb or Bi by 0.4 eV on average, mostly too low, and eight refractive indices were 4% too high."}, "notes": ["Each transition is smeared by 0.1 eV, which limits how well an onset is placed.", "The remaining notes are on the crystal's structure and ground state.", "The ground state's two gaps alone don't show whether spin–orbit coupling has inverted the bands.", "Without spin–orbit coupling, the gap in r²SCAN+rVV10 of a compound of Pb, Bi or Po can be far wider than the real one, as it is in PbTe and Bi₂Te₃.", "With spin–orbit coupling a gap in r²SCAN+rVV10 is usually too narrow, unless the bands are inverted, so it needn't be nearer the real one than the gap without."], "structure": {"cell": {"a": 5.262, "c": 18.176}, "sites": [["Ba", "4e", 0, 0, 0.173], ["Ca", "4c", 0, 0.5, 0], ["Bi", "4e", 0, 0, 0.373], ["S", "2a", 0, 0, 0]], "relaxed_in": "r²SCAN+rVV10", "starting_structure": "a calculated one from the Alexandria database"}, "values": {"refractive_index_at_long_wavelengths": 3.23, "electronic_permittivity": 10.4, "refractive_index_at_589_nm": 3.54, "refractive_index_at_589_nm_by_polarisation": {"across c": 3.38, "along c": 3.88}, "birefringence_at_long_wavelengths": 0.338, "birefringence_at_589_nm": 0.499, "abbe_number": null, "onset_of_direct_absorption_at_1_per_μm_eV": 0.49, "onset_above_band_gap_eV": 0.01, "onset_of_direct_absorption_at_10_per_μm_eV": 1.63, "direct_absorption_at_589_nm_per_μm": 27, "efficiency_of_an_ideal_solar_cell_0.5_μm_thick_by_direct_absorption_percent": 13.0}, "ground_state": {"method": "r²SCAN+rVV10", "program": "dft", "energy_above_hull_meV_per_atom": 0, "magnetic_order": "none"}, "notes_on_the_results": {"notes": ["Every transition is moved up by 0.18 eV, which without the coupling would make the least direct gap 0.99 eV, as in HSE06. The coupling narrows r²SCAN's least direct gap by 0.51 eV, to 0.31 eV, which the shift makes 0.48 eV. It narrows r²SCAN's band gap by 0.51 eV, and the same change turns the 0.99 eV in HSE06 into 0.48 eV.", "Some polarisation reaches 1 per μm at 0.48 eV, and at 1.08 eV all of them do, a spread of 0.60 eV. By axis, it is first reached at 0.48 eV across c and 1.08 eV along c.", "Up to 7 eV, the mean ε₂, smoothed, has peaks of 9.4 at 2.3 eV and 9.9 at 3.9 eV.", "Light of 589 nm lies above the direct gap, so the index there is the real part of a complex one, which we haven't tested and which can change fast with the wavelength. The mean index doesn't rise from 656 nm to 486, where it is 3.64 and 3.09, so it has no Abbe number.", "Sunlight (AM1.5G) offers 66.8 mA/cm² above the band gap of 0.48 eV, of which a film 500 nm thick on a mirror, with no reflection at its front, absorbs 62.1. With only the radiative loss of a perfect absorber with that gap, a film's efficiency would be 13.0%.", "Without the coupling, by the same functional and shift, absorption would reach 1 per μm at 1.02 eV, which is 0.03 eV above its band gap of 0.99 eV; the spread between polarisations would be 0.57 eV; at 589 nm the absorption would be 20 per μm and the index 3.88; a film's efficiency would be 29.9%."]}, "run_times": {"this_property": ["r²SCAN single point, 2 runs (7 atoms): 4 s (36 k-points) and 5 s (147 k-points) on 4 vCPUs (AMD EPYC).", "r²SCAN single point with band energies, 6 runs (7 atoms, 100 k-points): from 7 s (bands at 6 k-points) to 18 s (bands at 55 k-points) on 4 vCPUs, summing to 61 s.", "HSE06 single point with band energies (7 atoms, 75 k-points, bands at 2 k-points): 44 s on 16 vCPUs (AMD EPYC).", "r²SCAN+SOC single point with band energies (7 atoms, 75 k-points, with a search for the band edges): 26 s on 16 vCPUs (AMD EPYC).", "r²SCAN+SOC ground state and band symmetries (7 atoms, 6×6×6 k-mesh): 45 s on 16 vCPUs (Intel Xeon).", "r²SCAN+SOC single point with independent-particle optics (7 atoms, 243 k-points, 1,944-point k-mesh for the optics, 128 empty bands): 6.9 min on 16 vCPUs (AMD EPYC).", "r²SCAN single point with independent-particle optics (7 atoms, 243 k-points, 1,944-point k-mesh for the optics, 64 empty bands): 47 s on 16 vCPUs (AMD EPYC).", "r²SCAN single point with independent-particle optics (7 atoms, 147 k-points, 64 empty bands): 59 s on 4 vCPUs (AMD EPYC).", "Together these used 2.7 vCPU-hours."]}}